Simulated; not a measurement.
{"formula": "Ba2CuGa3Sn4", "space_group": "P-4m2", "property": "Bader charges", "method": {"name": "r²SCAN, with Bader's analysis of the density", "program": "our DFT code", "known_error": "In our tests on over 100 crystals, our DFT code's and VASP's mean charges of an element differed by 0.01 e in the median, and by about 0.3 e at most, in perchlorates, where our DFT code's match a calculation with all the electrons."}, "notes": ["Sites are numbered by element in the order of the structure's list, and are given only where an element's atoms differ by 0.05 e or more.", "A Bader charge is not an oxidation state: in a salt it's usually smaller, and in an alloy it also counts how the atoms share the space.", "Our own script averages the atoms' charges, and gives any maximum of the density on a bond between two like atoms of a non-metal or metalloid to those atoms.", "Electrons between the atoms, as in an electride, count as an atom's unless the density has a maximum there.", "The values leave out spin–orbit coupling.", "The remaining notes are on the crystal's structure and ground state.", "r²SCAN puts grey tin, the reference for Sn, about 0.1 eV per atom too far below white tin, the metal (against the real difference in Mehl et al., arXiv:2010.07168). So a metal's formation energy can be about 0.1 eV too high for each Sn atom, as our fit to measured intermetallics also finds, with a wide scatter. That changes its energy above the hull only where elemental Sn is a competing phase."], "values": {"mean_charges_e": {"Ba": 1.27, "Cu": -0.32, "Ga": -0.24, "Sn": -0.38}, "charges_of_unlike_sites_e": {"Ga1": -0.2, "Ga2": -0.25, "Sn1": -0.31, "Sn2": -0.3, "Sn3": -0.45}, "mean_basin_volumes_Å3": {"Ba": 28.0, "Cu": 19.7, "Ga": 22.4, "Sn": 29.9}}, "structure": {"cell": {"a": 4.936, "c": 10.778}, "sites": [["Ba", "2g", 0, 0.5, 0.2356], ["Cu", "1a", 0, 0, 0], ["Ga", "1b", 0.5, 0.5, 0], ["Ga", "2g", 0, 0.5, 0.6298], ["Sn", "1c", 0.5, 0.5, 0.5], ["Sn", "1d", 0, 0, 0.5], ["Sn", "2g", 0, 0.5, 0.8814]], "relaxed_in": "r²SCAN", "starting_structure": "a calculated one from the Alexandria database"}, "ground_state": {"method": "r²SCAN", "program": "our DFT code", "energy_above_hull_meV_per_atom": 61, "magnetic_order": "none"}, "run_times": {"this_property": ["Our DFT code, r²SCAN single point with Bader charges (10 atoms, 384 k-points): 51 s on 4 vCPUs (AMD EPYC)."]}}